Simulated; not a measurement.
{"formula": "Ti2NbMo", "space_group": "F-43m", "property": "magnetic moments under pressure", "method": {"name": "r²SCAN, from cells of slightly less and more volume with the shape and atoms relaxed, at 0 K", "program": "dft", "known_error": "In our tests of r²SCAN on three strongly magnetic metals, the net moment's fall with pressure was within 12% of the measured one in two of them, but three times too small in YFe₂, and in 29 crystals whose d ln m/d ln V was 1 or more, another meta-GGA found no magnetic order in half, and typically differed by a factor of two in the rest."}, "notes": ["The remaining notes are on the crystal's structure and ground state.", "r²SCAN can give a metal moments that are too large, or that the real one lacks, and can choose the wrong order."], "structure": {"cell": {"a": 6.462}, "sites": [["Ti", "4a", 0, 0, 0], ["Ti", "4c", 0.25, 0.25, 0.25], ["Nb", "4b", 0.5, 0.5, 0.5], ["Mo", "4d", 0.75, 0.75, 0.75]], "relaxed_in": "r²SCAN", "starting_structure": "a calculated one from the Open Quantum Materials Database"}, "values": {"log_moment_slope_with_log_volume": 1.2, "hydrostatic_bulk_modulus_GPa": 160}, "ground_state": {"method": "r²SCAN", "program": "dft", "energy_above_hull_meV_per_atom": 33, "magnetic_order": "ferromagnetic"}, "notes_on_the_results": {"notes": ["With 2% less and more volume (steps of 0.02 in ln V), and the shape and atoms relaxed, in the same magnetic order, the pressure changes by +3.31 and −3.07 GPa, which is a bulk modulus of 160 GPa.", "The integral of the spin density's size, which is 0.72 μB per atom, changes by −2.32% when squeezed and by +2.49% when stretched, so d ln m/d ln V is 1.20. The net moment changes by −0.008 and +0.007 μB per formula unit."]}, "run_times": {"this_property": ["r²SCAN relaxation in a fixed cell, 3 runs (4 atoms, 15×15×15 k-mesh, spin-polarised, 1 step): 8 to 13 s each on 16 vCPUs, summing to 30 s."]}}